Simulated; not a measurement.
{"formula": "RbNa2SbS4", "space_group": "I-42m", "property": "spin–orbit splittings at the band edges", "method": {"name": "r²SCAN with spin–orbit coupling", "program": "dft", "known_error": "In our tests on 11 semiconductors with no atom heavier than tellurium, r²SCAN's split-off energies were typically 5% under the measured ones (in Carrier and Wei, arXiv:cond-mat/0403409), while its gaps are usually too narrow, and its spin splittings have had only one test against measurement (Sakano et al., arXiv:1205.3005)."}, "notes": ["The bands, and so the gap, were made self-consistent with spin–orbit coupling, with no atom moved.", "Coordinates of k are in the reciprocal axes of the conventional cell.", "The remaining notes are on the crystal's structure and ground state.", "The gap in r²SCAN+rVV10 is typically 20 to 30% too narrow, by our tests."], "values": {"r²SCAN_gap_without_the_coupling_eV": 2.75, "r²SCAN_gap_with_the_coupling_eV": 2.74, "valence_top_at": "near k = (0.04, 0, 1)", "conduction_bottom_at": "zone-boundary point k = (0, 0, 1)", "valence_spin_splitting_meV": 7, "conduction_spin_splitting_meV": 0, "conduction_spin_splitting_coefficient_α_eV_Å": "under 0.05"}, "structure": {"cell": {"a": 7.254, "c": 8.441}, "sites": [["Rb", "2a", 0, 0, 0], ["Na", "4d", 0, 0.5, 0.25], ["Sb", "2b", 0, 0, 0.5], ["S", "8i", 0.1896, 0.1896, 0.3456]], "relaxed_in": "r²SCAN+rVV10", "starting_structure": "a calculated one, made by putting other elements into a structure from the Materials Project or the Crystallography Open Database and relaxing it with the learned potential PET-OMat"}, "ground_state": {"method": "r²SCAN+rVV10", "program": "dft", "energy_above_hull_meV_per_atom": 0, "magnetic_order": "none"}, "notes_on_the_results": {"notes": ["Without the coupling, the valence edge at the zone-boundary point k = (0, 0, 1) has three levels within 1.0 meV. With it, the second pair of levels there lies 2.3 meV lower than the first, and the third 42 meV lower. The closest fit to one threefold level has a split-off energy of 41 meV. That doesn't count as a value, since unrelated levels can fit so small an energy by chance.", "Without the coupling, the conduction edge isn't a threefold level that lies clear of the other bands, so it gets no split-off energy.", "Spins at the valence edge: the next level's spin isn't opposed to the edge's. The edge and the nearest level with an opposed spin lie 7.0 meV apart. The edge lies 0.036 Å⁻¹ from the zone-boundary point k = (0, 0, 1), where time reversal makes them meet, and 1.6 meV higher than the band there. At that point the level is fourfold, or nearly, so no one linear coefficient describes it. In the directions that were tried, a step of 0.004 Å⁻¹ parts the two levels nearest the gap as an α of up to 0.09 eV Å would, which doesn't count.", "Spins at the conduction edge: the band's two branches lie within 1 meV of each other. Near the zone-boundary point k = (0, 0, 1) they have no splitting that is linear in k, or one with a coefficient under 0.05 eV Å."]}, "run_times": {"this_property": ["r²SCAN single point, 2 runs (8 atoms): 6 s (75 k-points) and 6 s (192 k-points) on 4 vCPUs (AMD EPYC).", "r²SCAN single point with band energies, 2 runs (8 atoms, 75 k-points): 5 s (bands at 3 k-points) and 11 s (bands at 36 k-points) on 4 vCPUs.", "r²SCAN+SOC single point with band energies (8 atoms, 75 k-points, with a search for the band edges over many further k-points): 19 s on 16 vCPUs (AMD EPYC).", "Together these used 6.9 vCPU-minutes."]}}